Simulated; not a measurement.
{"formula": "CoGe2", "space_group": "Cmce", "property": "thermal expansion", "method": {"name": "the quasi-harmonic approximation to first order (Grüneisen's relation), by finite displacements in r²SCAN", "program": "The DFT code for the forces and stresses, with our own scripts for the phonons and their sums", "known_error": "In our test of r²SCAN on 24 metals, mostly elements, the mean coefficient near 300 K was typically 10% from the measured one, and nine in ten were within 27%, while along an axis r²SCAN and PBEsol differed by up to 7 × 10⁻⁶/K in seven metals, and by 17 in a layered one."}, "notes": ["The phonons are frozen waves at 2 special wavevectors, in supercells of up to 24 atoms, with the crystal pulled and pushed by up to 0.8%.", "The modes and the stiffness are kept as at 0 K, so above 300 K a real crystal's coefficient usually rises further than these do.", "The full quasi-harmonic approximation, which lets the crystal soften as it swells, is no surer than the first order. Here the full approximation takes each frequency as a straight line in the strain. In our test on seven cubic crystals, a fifth to a third of its rise over the first-order value came from that simplification.", "In our test, a finer set of wavevectors typically moved the Grüneisen parameter of a group of modes by under 0.1, but by up to 0.4, and its mean frequency by up to 6%.", "The listed modes are at the volume of 0 K, and their Grüneisen parameters are for pressure from all sides. A single mode's is less sure than a group's, above all at a low frequency.", "In a metal the axes are much less sure than their mean.", "Left out are defects, melting and other changes of phase, and any anharmonicity beyond the modes' shift with strain.", "A mean coefficient is over the directions, and at one temperature unless a range is named. The bulk moduli are Reuss's bound. Those at 0 and 300 K are the static lattice's at those temperatures' volumes, so they have only the softening that comes from swelling. The modes are grouped by frequency, and their Grüneisen parameters are weighted by heat capacity. Those, the thermal pressures and any compliances are at the volume of 0 K with zero-point motion, and the mean coefficient is the thermal pressure over three times the modulus there.", "Wavevectors q are in the reciprocal axes of the conventional cell.", "The remaining notes are on the crystal's structure and ground state.", "r²SCAN puts the magnetic metals Cr, Fe and Co too low in energy beside many of their compounds, so one that has been made can seem unstable, most of all where that element is among its competing phases."], "caution": "Some of these results are doubtful; see the notes after them.", "values": {"mean_linear_expansion_at_300_K_1e-6_per_K": 12.7, "expansion_by_axis_at_300_K_1e-6_per_K": {"a": 15.5, "b": 11.4, "c": 11.1}, "thermal_pressure_by_axis_at_300_K_MPa_per_K": {"a": 5.6, "b": 5.2, "c": 5.1}, "compliances_at_0_K_per_TPa": {"S11": 5.39, "S22": 4.95, "S33": 4.92, "S12": -1.46, "S13": -1.38, "S23": -1.22}, "mean_linear_expansion_by_temperature_1e-6_per_K": {"100 K": 7.7, "200 K": 11.6, "300 K": 12.7, "400 K": 13.1, "500 K": 13.4, "700 K": 13.6, "1000 K": 13.9, "1300 K": null}, "mean_linear_expansion_from_300_to_1000_K_1e-6_per_K": 13.5, "fully_quasi_harmonic_expansion_at_300_K_1e-6_per_K": 13.6, "electrons_part_of_expansion_1e-6_per_K": 0.2, "mean_gruneisen_parameter_at_300_K": 1.93, "mean_frequency_by_third_of_the_modes_cm-1": {"lowest": 118, "middle": 183, "highest": 242}, "gruneisen_parameter_by_third_of_the_modes": {"lowest": 1.6, "middle": 2.0, "highest": 2.2}, "part_of_mean_expansion_by_third_of_the_modes_1e-6_per_K": {"lowest": 3.6, "middle": 4.4, "highest": 4.6}, "thermal_pressure_at_300_K_MPa_per_K": 5.3, "zero_point_swelling_percent_of_volume": 0.54, "volume_at_300_K_Å3_per_atom": 14.3, "density_at_300_K_g_per_cm3": 7.9, "static_bulk_modulus_GPa": 143, "bulk_modulus_at_0_K_GPa": 140, "bulk_modulus_at_300_K_GPa": 136, "heat_capacity_at_constant_pressure_at_300_K_J_per_K_mol_atoms": 24.1, "specific_heat_at_300_K_J_per_g_K": 0.354, "electrons_part_of_heat_capacity_J_per_K_mol_atoms": 0.3, "calculated_wavevectors": [{"at": "q = (1, 0, 1/2)", "percent_of_zone": 50.0, "modes_as_cm-1_and_gruneisen_parameter": [[93, 1.6], [93, 1.6], [99, 1.8], [99, 1.8], [111, 1.3], [111, 1.3], [120, 2.0], [120, 2.0], [136, 1.4], [136, 1.4], [161, 1.4], [161, 1.4], [161, 2.0], [161, 2.0], [172, 1.95], [172, 1.95], [179, 2.1], [179, 2.1], [181, 1.73], [181, 1.73], [196, 2.21], [196, 2.21], [201, 1.94], [201, 1.94], [219, 2.53], [219, 2.53], [223, 2.1], [223, 2.1], [224, 2.32], [224, 2.32], [243, 2.27], [243, 2.27], [254, 2.17], [254, 2.17], [284, 2.06], [284, 2.06]]}, {"at": "q = (1/2, 1/2, 1/2)", "percent_of_zone": 50.0, "modes_as_cm-1_and_gruneisen_parameter": [[103, 1.2], [103, 1.2], [111, 2.1], [111, 2.1], [113, 2.0], [113, 2.0], [115, 1.0], [115, 1.0], [120, 1.2], [120, 1.2], [139, 1.9], [139, 1.9], [166, 2.0], [166, 2.0], [176, 1.99], [176, 1.99], [182, 1.96], [182, 1.96], [184, 1.6], [184, 1.6], [199, 1.99], [199, 1.99], [202, 2.63], [202, 2.63], [206, 2.36], [206, 2.36], [218, 2.16], [218, 2.16], [238, 2.31], [238, 2.31], [247, 2.24], [247, 2.24], [261, 2.02], [261, 2.02], [282, 2.02], [282, 2.02]]}]}, "measured": ["Measured on CoGe2 (face-centered orthorhombic): density 7.5 g/cm³."], "structure": {"cell": {"a": 10.793, "b": 5.6, "c": 5.607}, "sites": [["Co", "8d", 0.117, 0, 0], ["Ge", "8e", 0.25, 0.2481, 0.25], ["Ge", "8f", 0, 0.1585, 0.3415]], "relaxed_in": "r²SCAN", "starting_structure": "a calculated one from the Materials Project"}, "ground_state": {"method": "r²SCAN", "program": "dft", "energy_above_hull_meV_per_atom": 60, "magnetic_order": "none"}, "notes_on_the_results": {"notes": ["The wavevectors were chosen by the learned potentials PET-OMAD and PET-MAD, which give 12.6 and 16.7 × 10⁻⁶/K for the mean coefficient at 300 K, on structures that the potentials relaxed and DFT didn't. In our tests such a set typically missed a denser one's mean coefficient by 1%, and one time in ten by 4%, and an axis by three times as much.", "By 1300 K its length along an axis has changed by over 1.7%, beyond which this first-order theory isn't trusted. At face value, and if the crystal stays solid, its mean coefficient is 14.1 × 10⁻⁶/K at 1300 K, which isn't counted as a result.", "No mode at these wavevectors has a negative Grüneisen parameter.", "In DFT the crystal has no imaginary mode at the wavevectors that were calculated for these numbers, near the volume that zero-point motion gives it. The electrons are smeared by 0.25 eV, which can hide an instability that comes from states near the Fermi level. The crystal is stable throughout the zone in the learned potentials PET-OMAD, PET-MAD and PET-OMat, on structures that the potentials relaxed and DFT didn't.", "A separate calculation of its harmonic spectrum, by frozen waves, found no imaginary mode at its own wavevectors."]}, "run_times": {"this_property": ["The learned potential PET-OMAD, relaxation, and quasi-harmonic phonons in supercells (12-atom unit cell): 95 s on 4 vCPUs (AMD EPYC).", "The learned potential PET-MAD, relaxation, and quasi-harmonic phonons in supercells (12-atom unit cell): 2.1 min on 4 vCPUs (AMD EPYC).", "The learned potential PET-OMat, relaxation, and quasi-harmonic phonons in supercells (12-atom unit cell): 96 s on 4 vCPUs (AMD EPYC).", "r²SCAN single point, 24 runs (12 atoms, 360 k-points): 35 to 54 s each on 4 vCPUs (Intel Xeon), summing to 17 min.", "r²SCAN single point, 84 runs (24 atoms, 96 k-points): 31 to 93 s each on 16 vCPUs, summing to 67 min.", "Together these used 19 vCPU-hours."]}}